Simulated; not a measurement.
{"formula": "Ge2ON2", "space_group": "Cmc2_1", "property": "point defect", "of": {"defect": "N vacancy"}, "method": {"name": "r²SCAN supercell at one k-point, searched from several starting structures in PBEsol, corrected for its size, and set against HSE06's band edges", "program": "VASP 6.6.1, with our DFT code for the band edges and the permittivity, and pydefect 0.10.1 for the correction", "known_error": "Seven anion vacancies' levels were 0.6 eV from measured ones on average; formation energies were 0.5 eV off for Schottky and Frenkel pairs, nearly all in halides, and a like calculation of neutral oxygen vacancies was 0.8 eV off."}, "notes": ["Charges from +3 to −3 were calculated, in a supercell of 60 atoms whose images lie 9.8 Å apart. There, at one mean-value k-point, away from Γ, VASP relaxed 21 defect structures with PBEsol, and then, with r²SCAN, the best at each charge that the defect held. A relaxation stops, often at its first step in the second functional, once it is predicted to gain under 4 meV more in the first or 8 meV in the second, and that gain is counted. One that runs out of steps may have up to 50 meV left. The size correction (after Kumagai and Oba) uses a static permittivity of 6.6 to 7.6 by axis.", "The remaining notes are on the crystal's structure and ground state.", "The gap in r²SCAN is typically 20 to 30% too narrow, by our tests."], "caution": "Some of these results are doubtful; see the notes after them.", "values": {"host_band_gap_eV": 4.43, "stable_charges": [3, 1, 0, -1], "further_charges_may_be_stable": true, "transition_levels": [{"charges": "+3/+1", "above_valence_band_eV": 0.42, "below_conduction_band_eV": 4.01}, {"charges": "+1/0", "above_valence_band_eV": 2.56, "below_conduction_band_eV": 1.87}, {"charges": "0/-1", "above_valence_band_eV": 2.79, "below_conduction_band_eV": 1.64}], "formation_energy_with_fermi_level_at_valence_band_top_eV": {"+3": -0.64, "+2": 0.3, "+1": 0.21, "0": 2.77, "-1": 5.57, "-2": 10.1, "-3": 14.93}, "formation_energy_with_fermi_level_in_mid_gap_eV": 2.43, "growth_for_these_energies": {"chemical_potentials_from_elements_at_0_K_eV": {"N": -0.29}, "in_equilibrium_with": ["elemental Ge", "solid Ge₃N₄ from the Materials Project"]}, "unpaired_electrons": {"+3": 0, "+1": 0, "0": 1, "-1": 0}, "capture_of_a_carrier": {"charge_before": 0, "captures": "hole", "zero_phonon_line_eV": 2.56, "relaxation_energy_eV": 1.18, "mean_phonon_energy_meV": 47, "huang_rhys_factor": null, "classical_barrier_to_nonradiative_capture_eV": 0.4, "emission_peak_if_radiative_eV": 1.38, "emission_width_at_300_K_eV": 0.66}}, "structure": {"cell": {"a": 9.33, "b": 5.775, "c": 5.124}, "sites": [["Ge", "8b", 0.1751, 0.1542, 0], ["O", "4a", 0, 0.2404, 0.0817], ["N", "8b", 0.2083, 0.1283, 0.6508]], "relaxed_in": "r²SCAN", "starting_structure": "a measured one from the Crystallography Open Database"}, "ground_state": {"method": "r²SCAN", "program": "our DFT code", "energy_above_hull_meV_per_atom": 4, "magnetic_order": "none"}, "notes_on_the_results": {"notes": ["Aligned by the mean electrostatic potential, HSE06's valence-band top lies 0.64 eV below r²SCAN's, and its conduction-band bottom 0.34 eV above r²SCAN's, whose gap is 3.45 eV with the supercell's settings. Unless it is said below, a deep level stays put while those edges move, so its depth changes by that edge's shift.", "The level (+3/+1) takes more than one electron at once (negative U), and there the charge +2 lies 0.51 eV higher.", "At a charge of +3, one Ge atom nearby moves 1.0 Å away from the site, and then has 2 O at 1.73 to 2.04 Å and 2 N at 1.81 Å, while one other Ge atom moves 1.0 Å away from the site. At a charge of +1, one Ge atom nearby moves 1.1 Å away from the site, and then has 2 O at 1.74 to 2.01 Å and 2 N at 1.81 Å. At a charge of 0, with one unpaired electron and 62% of the atoms' spin on two Ge and one O, its 3 nearest Ge (at first 1.83 Å away) move by up to 0.3 Å inwards. At a charge of −1, its 3 nearest Ge (at first 1.83 Å away) move by up to 0.4 Å inwards.", "At a charge of −3 it or the atoms near it can rearrange, but the best such structure that was found misses being stable by 0.50 eV where it comes nearest: its 3 nearest Ge (at first 1.83 Å away) move about 0.2 Å inwards.", "By these energies the crystal can't form from N₂ and O₂ at 1000 K and 1 bar (−1.03 eV for N and −1.10 eV for O), so, of the growths that its competing phases allow, the one that needs the least of those gases is taken, whether or not it is the best. These energies put the crystal 4 meV per atom above its competing phases of other formulas, which is within the functional's error, so it is taken as level with them, which narrows the chemical potentials' range or fixes them.", "At a charge of 0 the defect can capture a hole from the valence-band top, which frees 2.56 eV. The atoms then move, by 11.5 amu^½ Å in mass-weighted distance, and give 1.18 eV to phonons, so the emission peaks at 1.38 eV. Of that relaxation, 0.30 eV is the correction for the cell's size, mostly for the ions' polarisation beyond it. The motion and its forces are only those within the cell. By the forces that set off that motion, the phonons' mean energy is 47 meV, and so the Huang–Rhys factor is 25. That makes the band 0.56 eV wide at half its height in the cold, and 0.66 eV at 300 K. The two states' parabolas cross 0.40 eV up, which is the classical barrier to capture without light. Any error in HSE06's gap passes into these energies. Stiff modes rule the phonons' mean energy, and far softer ones the atoms' motion, so that Huang–Rhys factor can't be trusted. The hole is taken from its band's edge, though by this method it first traps itself in this crystal, by 0.40 eV, which would lower the zero-phonon line by as much. In our tests in GaN, this method's emission peaks were 0.15 to 0.9 eV too low.", "With the Fermi level at the valence-band top, O on N's site and a distant vacancy of O together cost 2.6 eV less, so there this vacancy may turn into such a pair.", "With the Fermi level less than 0.21 eV above the valence-band top its energy is below zero, so it would form until it had pushed the Fermi level back.", "The size correction reaches 2.4 eV, so the energy at a charge of +3 and −3 is less sure. The level (+3/+1) lies inside r²SCAN's own valence band, and would leave the gap if it moved with that edge to HSE06's. By this method, the last hole at a charge of +3 is bound hardly more deeply, if at all, than one that traps itself in the perfect crystal, which gains 0.40 eV with its self-interaction avoided. So it may belong or pass to the host, and that charge may not be stable. The charge 0 is stable by only 0.12 eV, which is within this method's error, so it may not be stable at all. Only the nearest neighbours are listed, so longer bonds may be left out. HSE06 often makes so wide a gap too narrow, by a few tenths of an eV or, in the widest, by over 2 eV, so levels may lie further from one edge or both than is given, and one just inside the true gap may be missed. The edges' error also passes into the formation energies of charged states, and of those with a shallow or localised carrier.", "The remaining notes are on the crystal's structure and ground state.", "Only estimates put some other structures of this formula higher, so one may still be lower. They rest partly on a stored DFT result in VASP's r²SCAN, shifted by a fit to the scale of our DFT code's r²SCAN, and partly on structures that a learned potential relaxed, and DFT didn't."]}, "run_times": {"this_property": ["Our DFT code, r²SCAN single point (10 atoms, 72 k-points): 11 s on 4 vCPUs (AMD EPYC).", "Our DFT code, HSE06 single point with band energies (10 atoms, 48 k-points, bands at 2 k-points): 41 s on 16 vCPUs (AMD EPYC).", "Our DFT code, r²SCAN single point with band energies (10 atoms, 180 k-points, bands at 4 k-points): 15 s on 4 vCPUs (AMD EPYC).", "Our DFT code, r²SCAN DFPT Γ-point phonons, permittivity and Born charges with their ground state (10 atoms, 72 k-points, further k-points of its own for the field's response): 11 s on 16 vCPUs (AMD EPYC).", "pydefect, finite-size charge corrections, 26 runs: 2 to 3 s each on 4 vCPUs, summing to 60 s.", "Its runs, timed or not, include those on the perfect crystal, and any on an element, but not those behind its hull of competing phases."]}}